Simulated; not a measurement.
{"step": "a step that breaks Ge91–Cl194 and O195–H197 and forms Ge91–O195, Ge126–Cl194, Ge126–O195 and O144–H197, which the search gave in place of Ge–Cl + H₂O → Ge–OH + HCl", "site": "a dangling bond on Ge, backed by two Ge and one O", "place": "0.9 Å into the Ge from interface 1, Ge(001) under GeO₂", "stack": "GeO₂ on Ge(001)", "model": "The clean cell has 193 atoms and is 11.4 × 11.4 Å in the plane. It repeats 18 Å of Ge and 11 Å of amorphous GeO₂, with no vacuum. In the plane the Ge has r²SCAN's lattice constant (a = 5.677 Å). The film is one small, fully bonded network of about 3.6 g/cm³, which stands in for the glass. The channel's atoms with one, two and three bonds to O number 4, 4 and 0 at interface 1, and 1, 4 and 3 at interface 2. The cell is one of 48 networks that were annealed by switching bonds under a model of springs, with six H atoms on chosen sorts of site. The learned potential PET-MAD relaxed the lowest, and r²SCAN chose among eight for a low energy, a clean gap, a small field in the channel and a usual density. The cell was aged until 47 anneals and pushes with PET-MAD proposed nothing that r²SCAN put 0.01 eV lower. r²SCAN then relaxed its atoms and its period. A real interface has many local structures, and this is only one.", "method": "Plane-wave PAW DFT in our DFT code, with waves that fade out about a cutoff of 510 eV and end at 561, the one k-point (¼, ¼, ¼) and 0.01 eV of Gaussian smearing. A model of springs sketched routes for this step, with its possible partners and the sides from which they meet. PET-MAD and another learned potential followed those, and proposed 2 routes. The meta-GGA r²SCAN took a single point at each one's top, and relaxed the ends of each, with all atoms free in a fixed lattice. It ran a climbing-image nudged elastic band of five inner images on 2 of them, and the one with about the lowest top is given, with a preference for the named bonds and for low ends. The screened hybrid HSE06 then relaxed that route's ends and band again. The values in the double range-separated hybrid HISS are single points on HSE06's structures. The values in r²SCAN+rVV10 and the GGA RPBE are single points on r²SCAN's structures. The periodic images of each stage's fitted dipole are removed by this study's own model of layered dielectrics. Every functional's start, top and end were solved with a search for lower electronic states. This is one step at one site of one model, and another mechanism can be lower. The energies have no vibrations, tunnelling or temperature.", "known_errors": "Against 10 measured activation energies of H₂'s reaction with dangling bonds and of the H's loss, with zero-point terms, HSE06 was 0.35 eV off on average (16% of their size). That missed our marks, but beat predicting no change between like cases. The others' mean misses were: HISS 0.36 eV (17%), r²SCAN 0.39 eV (18%). At the Si and Ge of a channel, its barriers counted from H₂ in the gas were on average 0.33 eV too low (21%), and its energies to free an H atom 0.48 eV too high (18%). Some of the measured barriers count from H₂ dissolved in the oxide, which could move that first error by 0.1 eV (6%) either way. Those are all in Si, SiGe, SiC or SiO₂, and no other material's, passivant's or step's energy was checked. In 162 cases drawn at random, a wider search from another seed found a top over 0.1 eV lower in r²SCAN for 11, by up to 1.05 eV (65% of its barrier). In 124 cases, VASP's r²SCAN barrier on the same structures differed by 0.01 eV on average (0.9%). A site alone was relaxed once from the clean stack's structure, with no search for lower forms. ", "notes": ["The path was begun for the named step, so a more direct one between these ends can be much lower.", "In HSE06 and r²SCAN the step between the relaxed ends differs from its name, as Ge126–Cl194 also forms, Ge126–O195 also forms, O144–H197 also forms and Cl194–H197 is parted at both ends.", "In HSE06 and r²SCAN an atom over 5 Å away moves by over 0.4 Å between the ends, so the energies may include a change in the stack itself.", "In r²SCAN the path passes a well of at least 0.45 eV, so it is more than one step, and only one of its tops was climbed."], "conventions": "The reaction energy is the end's less the start's. Each is this route's own local minimum, with the reactants or the products side by side, and their lowest form can lie well under it. Atoms keep their numbers in the clean stack, but for added ones and the site's own H, which follow those, and z runs across the layers. Each near atom is given in one periodic image, so a bond may cross the cell's edge. An IAO charge is an atom's charge in our DFT code's intrinsic atomic orbitals.", "bonds_in_HSE06": {"broken": ["Ge91–Cl194", "O195–H197"], "formed": ["Ge91–O195", "Ge126–Cl194", "Ge126–O195", "O144–H197"]}, "barrier_eV": {"HSE06": 0.73, "HISS": 0.8, "r²SCAN": 0.67, "r²SCAN+rVV10": 0.67, "RPBE": 0.68}, "reverse_barrier_eV": {"HSE06": 0.84, "HISS": 0.78, "r²SCAN": 0.85, "r²SCAN+rVV10": 0.85, "RPBE": 0.87}, "reaction_energy_eV": {"HSE06": -0.11, "HISS": 0.02, "r²SCAN": -0.18, "r²SCAN+rVV10": -0.19, "RPBE": -0.18}, "eV over the neutral passivated site alone and H₂O in the gas": {"start": {"HSE06": -0.05, "HISS": -0.1, "r²SCAN": -0.34, "r²SCAN+rVV10": -0.58, "RPBE": 0.38}, "top": {"HSE06": 0.68, "HISS": 0.7, "r²SCAN": 0.33, "r²SCAN+rVV10": 0.09, "RPBE": 1.07}, "end": {"HSE06": -0.16, "HISS": -0.08, "r²SCAN": -0.52, "r²SCAN+rVV10": -0.77, "RPBE": 0.2}}, "agreement_of_the_functionals": {"spread_of_the_barrier": "0.13 eV, or 18% of HSE06's barrier", "all_give_the_reaction_energy_one_sign": false}, "paths": {"HSE06": {"distance_along_it_angstrom": [0.0, 3.6, 6.89, 10.2, 11.57, 13.92, 15.83], "uncorrected_energy_eV": [0.0, 0.31, 0.51, 0.54, 0.73, 0.43, -0.11], "lengths_angstrom": {"Ge91–Cl194": [2.15, 2.25, 3.96, 4.16, 4.3, 4.71, 4.58], "Ge91–O195": [2.84, 2.06, 1.91, 1.9, 1.81, 1.87, 1.85], "Ge126–Cl194": [3.13, 3.49, 3.72, 2.64, 2.75, 2.71, 2.33], "Ge126–O195": [4.65, 3.87, 3.28, 2.89, 2.83, 2.04, 2.04], "O144–H197": [5.75, 5.58, 4.7, 3.7, 3.36, 2.37, 1.02], "Cl194–H197": [2.93, 2.82, 2.67, 1.95, 1.38, 1.29, 1.83], "O195–H197": [0.97, 0.99, 1.01, 1.0, 1.49, 2.66, 3.42]}}, "r²SCAN": {"distance_along_it_angstrom": [0.0, 2.98, 6.0, 8.69, 12.02, 13.94, 17.41], "uncorrected_energy_eV": [0.0, 0.23, 0.35, 0.45, 0.0, 0.67, -0.18], "lengths_angstrom": {"Ge91–Cl194": [2.16, 2.2, 3.62, 3.94, 4.62, 4.39, 4.61], "Ge91–O195": [2.86, 2.18, 1.92, 1.92, 1.94, 1.82, 1.87], "Ge126–Cl194": [3.15, 3.33, 3.57, 3.42, 2.21, 2.96, 2.35], "Ge126–O195": [4.67, 4.02, 3.38, 3.1, 2.86, 2.62, 2.04], "O144–H197": [5.76, 5.8, 5.27, 3.75, 3.37, 3.32, 1.03], "Cl194–H197": [2.96, 2.74, 3.42, 1.98, 2.73, 1.33, 1.82], "O195–H197": [0.97, 0.99, 1.02, 1.0, 0.97, 1.7, 3.4]}}}, "hydrogen's_vibrations_in_r²SCAN": {"moving_atoms_with_all_others_held": ["H197"], "harmonic_modes_per_cm": {"start": [550, 1139, 3552], "top": [630, 775, 2239], "end": [699, 1309, 2428]}, "note": "The top's unstable mode needs atoms that are held here, so it isn't among these, and the top's zero-point term keeps a mode too many.", "zero_point_energy_to_add_eV": {"barrier": {"H": -0.099, "D": -0.07}, "reverse_barrier": {"H": -0.049, "D": -0.035}, "reaction_energy": {"H": -0.05, "D": -0.035}}}, "rates": {"about": "Estimates as (kT/h) exp(−barrier/kT), with any zero-point term above, and with no entropy or tunnelling. They are for atoms that already lie as at that end, so the supply of a reactant isn't in them. A barrier under 0.15 eV has none, nor has a path with no top between its ends, or an end that is held or that lies over a dip. The isotope ratio is from the harmonic partition functions of the modes above. An error of 0.1 eV is a factor of 18 at 125 °C, and of 6 at 400 °C.", "forward at 125 °C": {"log10_per_second": {"HSE06": 4.9, "HISS": 4.0, "r²SCAN": 5.7, "r²SCAN+rVV10": 5.7, "RPBE": 5.6}, "spread_in_decades": 1.7, "rate_over_that_with_D_for_every_moving_H": 2.3}, "forward at 400 °C": {"log10_per_second": {"HSE06": 8.4, "HISS": 7.9, "r²SCAN": 8.9, "r²SCAN+rVV10": 8.9, "RPBE": 8.8}, "spread_in_decades": 1.0, "rate_over_that_with_D_for_every_moving_H": 1.6}, "reverse at 125 °C": {"log10_per_second": {"HSE06": 2.9, "HISS": 3.7, "r²SCAN": 2.8, "r²SCAN+rVV10": 2.8, "RPBE": 2.5}, "spread_in_decades": 1.2, "rate_over_that_with_D_for_every_moving_H": 1.4}, "reverse at 400 °C": {"log10_per_second": {"HSE06": 7.2, "HISS": 7.7, "r²SCAN": 7.1, "r²SCAN+rVV10": 7.1, "RPBE": 7.0}, "spread_in_decades": 0.7, "rate_over_that_with_D_for_every_moving_H": 1.2}}, "electrons_in_HSE06": {"gap of Ge, eV": 0.67, "start": {"iao_charges": {"Cl194": -0.23, "O195": -0.79, "H196": 0.37, "H197": 0.39, "Ge91": 0.74}}, "top": {"iao_charges": {"Cl194": -0.21, "O195": -0.73, "H196": 0.39, "H197": 0.26, "Ge91": 0.93}}, "end": {"iao_charges": {"Cl194": -0.34, "O195": -0.7, "H196": 0.4, "H197": 0.36, "Ge91": 0.93}}}, "ends_in_HSE06": {"start": [{"atom": "Cl194", "bonds_angstrom": {"Ge91": 2.149}}, {"atom": "O195", "bonds_angstrom": {"H197": 0.966, "H196": 0.971}, "bond_angles_degrees": [107.6]}, {"atom": "H196", "bonds_angstrom": {"O195": 0.971}}, {"atom": "H197", "bonds_angstrom": {"O195": 0.966}}, {"atom": "Ge91", "bonds_angstrom": {"O165": 1.755, "Cl194": 2.149, "Ge81": 2.405, "Ge88": 2.448}, "bond_angles_degrees": [92.7, 99.2, 103.6, 115.4, 116.5, 123.9]}], "end": [{"atom": "Cl194", "bonds_angstrom": {"Ge126": 2.33}}, {"atom": "O195", "bonds_angstrom": {"H196": 0.976, "Ge91": 1.855, "Ge126": 2.038}, "bond_angles_degrees": [105.4, 110.5, 115.9]}, {"atom": "H196", "bonds_angstrom": {"O195": 0.976}}, {"atom": "H197", "bonds_angstrom": {"O144": 1.023}}, {"atom": "Ge91", "bonds_angstrom": {"O165": 1.797, "O195": 1.855, "Ge81": 2.457, "Ge88": 2.458}, "bond_angles_degrees": [89.9, 100.3, 103.2, 111.5, 114.5, 128.9]}]}, "near_atoms_in_HSE06_angstrom": {"start": {"H197": [-3.89, -0.22, -0.33], "Cl194": [-0.97, -0.28, -0.58], "O195": [-4.3, 0.0, -1.17], "H196": [-5.2, 0.31, -1.0], "O145": [0.32, 2.21, -0.52], "O148": [-0.62, -2.01, 1.69], "Ge126": [-0.9, 2.59, 0.67], "Ge91": [-1.85, -0.46, -2.53], "Ge115": [0.77, -2.72, 0.94], "O147": [-0.62, 1.97, 2.28], "O158": [0.64, -3.14, -0.75], "O144": [2.05, -1.54, 1.09], "O170": [2.64, -1.4, -1.68], "O156": [-2.53, 2.18, 0.12], "Ge117": [-2.25, -1.74, 2.2], "O137": [-2.34, -0.15, 2.85], "O187": [-3.5, -1.67, 0.97], "Ge81": [-0.14, -1.56, -3.82], "O165": [-2.75, -1.95, -2.29], "O141": [-0.82, 4.32, 0.84], "O167": [3.79, 0.5, 1.74], "Ge95": [3.73, -0.16, -2.32], "Ge119": [3.69, -1.24, 1.53], "O183": [3.63, 3.13, 0.4], "O181": [4.49, 0.79, -0.99], "Ge121": [4.47, 1.62, 0.57], "Ge88": [-3.07, 1.34, -3.65], "Ge122": [-4.08, 2.93, 0.44], "Ge127": [-4.92, -2.63, 0.62], "O164": [4.95, -1.7, 0.4], "Ge94": [-4.28, -2.78, -2.48], "O185": [-5.26, 1.9, 1.2], "O150": [-4.87, 3.26, -1.07], "Ge85": [5.4, -1.42, -3.63]}, "top, those over 0.1 Å from the start": {"H197": [0.0, 0.0, 0.0], "Cl194": [1.03, 0.62, 0.67], "O195": [-1.31, -0.34, -0.63], "H196": [-1.92, -0.96, -0.19], "O145": [-0.39, 2.01, -1.29], "O148": [-0.33, -1.92, 1.68], "Ge126": [-1.1, 2.32, 0.34], "Ge91": [-1.9, -0.29, -2.35], "Ge115": [0.99, -2.78, 0.94], "O147": [-1.1, 2.08, 2.11], "O144": [2.54, -2.01, 0.89], "O170": [2.58, -1.31, -1.76], "O156": [-2.78, 1.97, -0.09], "Ge117": [-1.98, -1.91, 2.24], "O137": [-2.33, -0.35, 2.87], "O187": [-3.04, -2.03, 0.84], "Ge81": [-0.24, -1.47, -3.71], "O165": [-3.25, -1.38, -2.03], "O141": [-0.77, 4.04, 0.36], "Ge119": [3.98, -1.3, 1.54], "O183": [3.48, 3.01, 0.37], "Ge88": [-3.08, 1.47, -3.6], "Ge127": [-4.66, -2.68, 0.6], "O164": [5.4, -1.5, 0.53], "Ge94": [-4.35, -2.67, -2.5], "O185": [-5.35, 1.98, 1.21], "O150": [-4.97, 3.4, -1.07], "Ge85": [5.32, -1.38, -3.69]}, "end, those over 0.1 Å from the start": {"H197": [1.68, -0.48, 0.96], "Cl194": [1.06, 1.24, 1.02], "O195": [-1.41, -0.11, -0.46], "H196": [-2.16, -0.56, -0.02], "O145": [-0.28, 1.68, -1.57], "O148": [-0.56, -2.01, 1.57], "Ge126": [-1.04, 1.79, 0.16], "Ge91": [-1.81, -0.14, -2.27], "O147": [-1.75, 1.56, 1.85], "O158": [0.72, -3.09, -0.79], "O144": [2.11, -1.41, 1.05], "O170": [2.68, -1.31, -1.68], "O156": [-2.72, 2.08, -0.5], "Ge117": [-2.16, -2.05, 2.29], "O137": [-2.31, -0.73, 3.37], "O187": [-3.32, -1.77, 0.99], "Ge81": [-0.19, -1.37, -3.65], "O165": [-3.1, -1.36, -1.97], "O141": [-0.58, 3.54, 0.32], "O167": [3.94, 0.5, 1.7], "Ge95": [3.8, -0.09, -2.37], "Ge119": [3.9, -1.2, 1.47], "Ge121": [4.55, 1.66, 0.49], "Ge88": [-3.06, 1.5, -3.6], "Ge122": [-4.01, 2.89, 0.33], "Ge127": [-4.78, -2.65, 0.57], "O164": [5.11, -1.68, 0.32], "Ge94": [-4.2, -2.62, -2.48], "O150": [-4.94, 3.48, -1.04]}}, "other_routes_in_r²SCAN": ["Its top lies 0.00 eV over the given one's, and in it Ge126–Cl194 also forms, Ge126–O195 also forms, O144–H197 also forms, Ge91–O195 doesn't change as named and Cl194–H197 doesn't change as named."], "run_times": ["r²SCAN relaxation in our DFT code (193 atoms): 119 s on 16 vCPUs (AMD EPYC).", "r²SCAN single point with a search for lower states in our DFT code, 5 runs (193 to 196 atoms): 159 to 319 s each on 16 vCPUs (AMD EPYC, AMD EPYC 9755).", "sketches of the reaction's routes from a model of springs: 6 s on 2 vCPUs (AMD EPYC).", "searches for saddles and their ends with a learned potential, and not DFT (196 atoms): 89 s on one shared H100.", "r²SCAN single point in our DFT code, 2 runs (196 atoms): 54 to 132 s each on 16 vCPUs (AMD EPYC, Intel Xeon Platinum 8375C).", "r²SCAN relaxation of a reaction's end in our DFT code, 5 runs (193 to 196 atoms): 222 to 456 s each on 16 vCPUs (Intel Xeon).", "search of the reaction's routes with the learned potential PET-MAD (196 atoms): 612 s on 16 vCPUs (Intel Xeon).", "r²SCAN elastic band in our DFT code, 2 runs (196 atoms): 1,931 to 2,135 s each on 32 vCPUs (AMD EPYC 9755).", "HSE06 relaxation in our DFT code (193 atoms): 317 s on 32 vCPUs (AMD EPYC).", "HSE06 single point with a search for lower states in our DFT code (193 atoms): 48 s on one H200.", "HSE06 relaxation of a reaction's end in our DFT code, 3 runs (193 to 196 atoms): 448 to 694 s each on 32 vCPUs (Intel Xeon).", "HSE06 elastic band in our DFT code (196 atoms): 12,380 s on 32 vCPUs (Intel Xeon).", "HSE06 single point with a search for lower states in our DFT code, 3 runs (196 atoms): 43 to 44 s each on one H100.", "HSE06 single point with a search for lower states in our DFT code (193 atoms): 1,011 s on 32 vCPUs (Intel Xeon).", "HISS single point with a search for lower states in our DFT code, 3 runs (196 atoms): 57 to 58 s each on one H100.", "HISS single point with a search for lower states in our DFT code (193 atoms): 60 s on one H200.", "HISS single point with a search for lower states in our DFT code (193 atoms): 905 s on 32 vCPUs (AMD EPYC).", "RPBE single point with a search for lower states in our DFT code, 5 runs (193 to 196 atoms): 113 to 238 s each on 16 vCPUs (AMD EPYC, Intel Xeon).", "r²SCAN+rVV10 single point with a search for lower states in our DFT code, 5 runs (193 to 196 atoms): 144 to 488 s each on 16 vCPUs (AMD EPYC, Intel Xeon).", "r²SCAN displacements of hydrogen in our DFT code, 3 runs (196 atoms): 232 to 606 s each on 16 vCPUs (AMD EPYC, Intel Xeon)."]}